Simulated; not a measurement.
{"formula": "Ga5As2PS3", "space_group": "Pmm2", "property": "Bader charges", "method": {"name": "r²SCAN, with Bader's analysis of the density", "program": "our DFT code", "known_error": "In our tests on over 100 crystals, our DFT code's and VASP's mean charges of an element differed by 0.01 e in the median, and by about 0.3 e at most, in perchlorates, where our DFT code's match a calculation with all the electrons."}, "notes": ["Sites are numbered by element in the order of the structure's list, and are given only where an element's atoms differ by 0.05 e or more.", "A Bader charge is not an oxidation state: in a salt it's usually smaller, and in an alloy it also counts how the atoms share the space.", "Our own script averages the atoms' charges, and gives any maximum of the density on a bond between two like atoms of a non-metal or metalloid to those atoms.", "The remaining notes are on the crystal's structure and ground state.", "The gap in r²SCAN is typically 20 to 30% too narrow, by our tests."], "values": {"mean_charges_e": {"Ga": 1.02, "As": -0.77, "P": -0.9, "S": -0.88}, "charges_of_unlike_sites_e": {"Ga1": 0.84, "Ga2": 1.19, "Ga3": 0.94}, "mean_basin_volumes_Å3": {"Ga": 14.6, "As": 28.0, "P": 25.9, "S": 30.3}}, "structure": {"cell": {"a": 3.853, "b": 11.556, "c": 5.521}, "sites": [["Ga", "1a", 0, 0, 0], ["Ga", "2g", 0, 0.3448, 0.0127], ["Ga", "2h", 0.5, 0.1686, 0.4881], ["As", "2g", 0, 0.174, 0.7508], ["P", "1c", 0.5, 0, 0.2465], ["S", "1b", 0, 0.5, 0.7801], ["S", "2h", 0.5, 0.3373, 0.2628]], "relaxed_in": "r²SCAN", "starting_structure": "a calculated one, made by putting other elements into a structure from the Materials Project or the Crystallography Open Database and relaxing it with the learned potential PET-OMat"}, "ground_state": {"method": "r²SCAN", "program": "our DFT code", "energy_above_hull_meV_per_atom": 17, "magnetic_order": "none"}, "run_times": {"this_property": ["Our DFT code, r²SCAN single point with Bader charges (11 atoms, 160 k-points): 28 s on 4 vCPUs (AMD EPYC)."]}}